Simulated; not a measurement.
{"formula": "Cu2AsSeS2", "space_group": "Cmc2_1", "property": "phonon spectrum", "method": {"name": "harmonic phonons by finite displacements in r²SCAN", "program": "Our DFT code for the forces and phonopy 4.13 for the interpolation, with our own scripts for the force constants and sums", "known_error": "In our tests of r²SCAN, 11 of 136 crystals with a measured structure had an imaginary mode, and in 7 crystals whose lowest mode was at 20i to 73i cm⁻¹, VASP's lay within 9 cm⁻¹ of it."}, "notes": ["The force constants are from frozen waves at 6 distinct wavevectors, on a superlattice that is at least 12 Å across. The softest waves were calculated again with more k-points.", "The electrons are smeared by 0.15 eV, which weakens any anomaly that comes from the Fermi surface.", "The zone's boundary is listed only where a wave doubles the cell.", "In a metal an imaginary mode can depend on the functional: in our test on a compound without moments, one of about 70i cm⁻¹ in r²SCAN was a real 75 in PBEsol.", "The k-points can move a metal's low modes far: in our tests a denser mesh raised one by half in one metal, and made a large imaginary one real in another.", "The dispersion's lines are in the reciprocal axes of the conventional cell, and run from Γ up to the wave that doubles the primitive cell. A point with * is interpolated, which is least sure for the lowest branches, and can make a real mode imaginary.", "A negative frequency is an imaginary one.", "Wavevectors q are in the reciprocal axes of the conventional cell."], "caution": "Some of these results are doubtful; see the notes after them.", "values": {"has_imaginary_modes": true, "most_imaginary_frequency_cm-1": -24, "most_imaginary_at": "q = (1, 0, 0)", "highest_frequency_cm-1": 323, "optical_frequencies_at_gamma_cm-1": [62, 62, 71, 71, 84, 91, 95, 100, 105, 110, 132, 142, 147, 155, 158, 160, 161, 196, 198, 227, 231, 250, 257, 262, 270, 273, 282, 287, 294, 298, 300, 313, 315], "frequencies_at_zone_boundary_cm-1": {"q = (1, 0, 0)": [-24, 53, 58, 58, 61, 67, 77, 80, 89, 98, 105, 108, 110, 118, 134, 146, 149, 153, 161, 168, 195, 200, 230, 231, 250, 254, 259, 266, 279, 279, 288, 291, 294, 297, 313, 323], "q = (1/2, 1/2, 0)": [37, 44, 54, 59, 62, 76, 76, 83, 90, 92, 98, 106, 116, 116, 142, 143, 151, 157, 160, 161, 197, 198, 229, 230, 249, 255, 266, 270, 276, 278, 281, 289, 303, 308, 311, 313], "q = (0, 0, 1/2)": [38, 38, 53, 53, 67, 67, 77, 77, 90, 90, 96, 96, 121, 121, 145, 145, 158, 158, 168, 168, 197, 197, 229, 229, 254, 254, 265, 265, 284, 284, 287, 287, 295, 295, 304, 304], "q = (1, 0, 1/2)": [39, 39, 59, 59, 76, 76, 79, 79, 86, 86, 91, 91, 126, 126, 141, 141, 152, 152, 168, 168, 199, 199, 228, 228, 253, 253, 263, 263, 271, 271, 289, 289, 291, 291, 312, 312], "q = (1/2, 1/2, 1/2)": [54, 54, 64, 64, 71, 71, 77, 77, 85, 85, 94, 94, 123, 123, 146, 146, 157, 157, 162, 162, 198, 198, 231, 231, 254, 254, 264, 264, 279, 279, 287, 287, 297, 297, 305, 305]}, "dispersion_cm-1": {"(ζ, 0, 0)": {"ζ = 0": [0, 0, 0, 62, 62, 71, 71, 84, 91, 95, 100, 105, 110, 132, 142, 147, 155, 158, 160, 161, 196, 198, 227, 231, 250, 257, 262, 270, 273, 282, 287, 294, 299, 300, 313, 315], "ζ = 1/2*": [15, 33, 57, 57, 64, 64, 80, 82, 83, 94, 94, 106, 112, 128, 136, 147, 152, 156, 159, 166, 196, 198, 229, 231, 250, 254, 263, 270, 276, 279, 288, 289, 296, 300, 313, 319], "ζ = 1": [-24, 53, 58, 58, 61, 67, 77, 80, 89, 98, 105, 108, 110, 118, 134, 146, 149, 153, 161, 168, 195, 200, 230, 231, 250, 254, 259, 266, 279, 279, 288, 291, 294, 297, 313, 323]}, "(0, ζ, 0)": {"ζ = 0": [0, 0, 0, 62, 62, 71, 71, 84, 91, 95, 100, 105, 110, 132, 142, 147, 155, 158, 160, 161, 196, 198, 227, 231, 250, 257, 262, 270, 273, 282, 287, 294, 299, 300, 313, 315], "ζ = 1/2*": [33, 35, 51, 59, 71, 72, 79, 80, 86, 89, 95, 111, 116, 133, 135, 143, 149, 157, 158, 162, 196, 200, 229, 231, 251, 254, 264, 269, 274, 279, 283, 291, 302, 309, 310, 314], "ζ = 1": [-24, 53, 58, 58, 61, 67, 77, 80, 89, 98, 105, 108, 110, 118, 134, 146, 149, 153, 161, 168, 195, 200, 230, 231, 250, 254, 259, 266, 279, 279, 288, 291, 294, 297, 313, 323]}, "(0, 0, ζ)": {"ζ = 0": [0, 0, 0, 62, 62, 71, 71, 84, 91, 95, 100, 105, 110, 132, 142, 147, 155, 158, 160, 161, 196, 198, 227, 231, 250, 257, 262, 270, 273, 282, 287, 294, 299, 300, 313, 315], "ζ = 1/4*": [20, 30, 52, 62, 66, 66, 73, 83, 85, 93, 94, 97, 108, 138, 140, 147, 157, 158, 163, 165, 196, 198, 229, 230, 250, 259, 260, 267, 278, 283, 285, 292, 297, 299, 306, 311], "ζ = 1/2": [38, 38, 53, 53, 67, 67, 77, 77, 90, 90, 96, 96, 121, 121, 145, 145, 158, 158, 168, 168, 197, 197, 229, 229, 254, 254, 265, 265, 284, 284, 287, 287, 295, 295, 304, 304]}}, "density_of_states": {"bin_width_cm-1": 20, "percent_of_modes": [0, 2, 7, 12, 10, 4, 4, 11, 5, 5, 0, 6, 6, 10, 10, 7, 0], "percent_imaginary": 0.1}, "mean_frequency_cm-1": null, "zero_point_energy_meV_per_atom": null, "vibrational_entropy_J_per_K_mol_atoms": null, "isochoric_heat_capacity_J_per_K_mol_atoms": null}, "structure": {"cell": {"a": 10.994, "b": 7.298, "c": 6.098}, "sites": [["Cu", "8b", 0.1834, 0.1469, 0], ["As", "4a", 0, 0.2992, 0.4642], ["Se", "4a", 0, 0.2742, 0.8533], ["S", "8b", 0.1766, 0.1463, 0.3696]], "relaxed_in": "r²SCAN", "starting_structure": "a calculated one from the Alexandria database"}, "ground_state": {"method": "r²SCAN", "program": "our DFT code", "energy_above_hull_meV_per_atom": 78, "magnetic_order": "none"}, "notes_on_the_results": {"notes": ["There are imaginary modes at 1 of the 6 wavevectors that were calculated. The lowest calculated mode is 24i cm⁻¹ at the zone-boundary point q = (1, 0, 0). It has 41% of its kinetic energy on Cu, 22% on As, 21% on S and 17% on Se. So the crystal, as calculated, would probably distort at 0 K, unless zero-point motion prevents it. Heat can make such a structure stable, which harmonic phonons can't show.", "The sums over the modes don't count as values, since they need every mode to be real. With every imaginary mode taken as a real one of the same size, the sums over the zone give a mean frequency of 174 cm⁻¹, a zero-point energy of 32.4 meV per atom, and at 298 K an entropy of 34.4 and a heat capacity of 23.2 J/(K·mol of atoms). The lowest gap in the spectrum runs from 169 to 195 cm⁻¹."]}, "run_times": {"this_property": ["Our DFT code, r²SCAN single point (12 atoms, 256 k-points): 95 s on 4 vCPUs (Intel Xeon).", "Our DFT code, r²SCAN single point, 101 runs: from 17 s (12 atoms, 256 k-points) to 4.8 min (24 atoms, 288 k-points) on 16 vCPUs, summing to 2.0 h.", "phonopy, phonon spectrum and thermal properties from given force constants (12 atoms): 2 s on 4 vCPUs (AMD EPYC).", "phonopy, phonon density of states from given force constants (12 atoms): 2 s on 4 vCPUs (AMD EPYC).", "phonopy, phonon dispersion from given force constants (12 atoms): 2 s on 4 vCPUs (AMD EPYC).", "Together these used 32 vCPU-hours."]}}